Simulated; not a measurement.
{"formula": "Rh6GaAl5", "space_group": "Cmmm", "property": "surface energy and work function", "of": {"face": "(0 1 0)", "terminations": ["Rh2Al2, with Rh2Al2 at 2.10 Å beneath it as cut", "Rh2GaAl, with Rh2Al2 at 2.11 Å beneath it as cut"]}, "method": {"name": "r²SCAN on a slab", "program": "dft", "known_error": "In our r²SCAN tests, work functions were 0.2 eV too low on average and up to 0.7 (37 faces of 16 crystals), and five elements' mean surface energies within 21% of measurement; compounds' are untested."}, "notes": ["The surface stress is rough: in our test on one face of a metal, it went from 0.8 to 1.9 N/m with the mesh and the thickness.", "The slab's two sides differ, so its energy and stress are their means, and any pair of numbers is in the order of the terminations.", "The slab is bare and stoichiometric. A learned potential (PET-OMat) chose its cut and starting positions, from which r²SCAN relaxed it, with its middle held. A reconstruction may have been missed, and no other thickness was tried."], "values": {"mean_surface_energy_J_per_m2": 1.82, "work_function_eV": [4.93, 4.91], "mean_tensile_surface_stress_averaged_over_directions_N_per_m": 3.8, "outer_atoms_move_out_from_slab_middle_A": [{"Al": 0.07, "Rh": -0.09}, {"Ga": 0.17, "Al": 0.03, "Rh": -0.1}]}, "structure": {"cell": {"a": 4.219, "b": 12.656, "c": 5.957}, "sites": [["Rh", "4k", 0, 0, 0.2506], ["Rh", "8n", 0, 0.3331, 0.2504], ["Ga", "2b", 0.5, 0, 0], ["Al", "2c", 0.5, 0, 0.5], ["Al", "4i", 0, 0.1676, 0], ["Al", "4j", 0, 0.1669, 0.5]], "relaxed_in": "r²SCAN", "starting_structure": "a calculated one from the Alexandria database", "slab": {"atoms": 24, "thickness_A": 12.7, "surface_cell": {"a": 4.22, "b": 5.96, "gamma": 90.0}}}, "ground_state": {"method": "r²SCAN", "program": "dft", "energy_above_hull_meV_per_atom": 1, "magnetic_order": "none"}, "notes_on_the_results": {"notes": ["The cut breaks 23.9 Rh–Al (2.58 to 2.59 Å), 15.9 Rh–Rh (2.98 Å), 8.0 Al–Al (2.99 Å), 8.0 Ga–Al (2.99 Å) and 8.0 Rh–Ga (2.59 Å) bonds per nm², for the two new faces together."]}, "run_times": {"this_property": ["The learned potential PET-OMat, first guess at the structure, which DFT may not use (12 atoms): 11 s on 4 vCPUs (AMD EPYC).", "The learned potential PET-OMat, screening and relaxations of candidate slabs, 3 runs (at most 112 atoms): from 51 s (1 face) to 2.7 min (14 faces) on 16 vCPUs, summing to 4.7 min.", "r²SCAN relaxation in a fixed cell, 5 runs (cell with vacuum): from 38 s (24 atoms, 63 k-points, 4 steps) to 3.8 min (72 atoms, 25 k-points, 5 steps) on 16 vCPUs, summing to 9.6 min.", "r²SCAN single point, 9 runs: from 30 s (12 atoms, 1,430 k-points) to 12 min (72 atoms, 49 k-points, cell with vacuum) on 16 vCPUs, summing to 22 min.", "Together these used 9.7 vCPU-hours.", "These runs were for 5 cuts of its faces together."]}}